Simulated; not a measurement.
{"formula": "Fe3Pt", "space_group": "Pm-3m", "property": "phonon-limited electrical resistivity", "method": {"name": "An attempt at harmonic phonons and their coupling to each spin's electrons by linear response in PBEsol, without spin–orbit coupling", "program": "dft", "known_error": "It leaves out magnons and disorder of the spins, and in our tests it gave 0.24 to 0.79 times the measured resistivities of seven magnets that are ordered at 300 K, and Fe's current a polarisation of 21%, against 77% measured in a film (arXiv:2412.20531)."}, "notes": ["It's in PBEsol since the DFT code's linear response in r²SCAN doesn't take magnets.", "The remaining notes are on the crystal's structure and ground state.", "A real form can lie above another if it is made at high pressure or temperature. DFT can also misrank two forms, as r²SCAN puts rutile above anatase, and hcp Co above bcc.", "r²SCAN puts the magnetic metals Cr, Fe and Co too low in energy beside many of their compounds, so one that has been made can seem unstable, most of all where that element is among its competing phases.", "r²SCAN can give a metal moments that are too large, or that the real one lacks, and can choose the wrong order."], "caution": "The crystal's structure or ground state is in some doubt; see the notes after the results.", "structure": {"cell": {"a": 3.746}, "sites": [["Fe", "3c", 0, 0.5, 0.5], ["Pt", "1a", 0, 0, 0]], "relaxed_in": "r²SCAN", "starting_structure": "a measured one from the Crystallography Open Database"}, "values": {"resistivity_300K_microohm_cm": null}, "measured": ["The measured Curie temperature is 410 K (quoted by Li et al., National Science Review, 2022)."], "ground_state": {"method": "r²SCAN", "program": "dft", "energy_above_hull_meV_per_atom": 52, "magnetic_order": "ferromagnetic"}, "notes_on_the_results": {"notes": ["No value is given. In PBEsol it has an imaginary harmonic phonon, of 8.0i meV at q = (0.5, 0.5, 0) in the reciprocal axes of the cell that is given. In this magnetic order the crystal may distort, or be held by its atoms' own motion, or the functional may be wrong. In that phonon, Fe has 100% of the atoms' mean square displacement. Of the mean square motion between Fe and its nearest neighbours (Fe and Pt), 20% is along the bonds and the rest across them. The run stops at the first phonon past about 2.5i meV, so any that it hadn't reached may be more strongly imaginary. For the linear response, the crystal was first relaxed again in PBEsol, where its volume is 5.9% smaller. The moments within its atoms' spheres are 16% below the ground state's, and its net moment is 8.02 μB per formula unit, against the ground state's 9.36.", "The remaining notes are on the crystal's structure and ground state.", "The crystal lies 52 meV per atom above another structure of this formula, one from Alexandria in space group Pm-3n."]}, "run_times": {"this_property": ["PBEsol single point (4 atoms, 256 k-points, spin-polarised): 8 s on 4 vCPUs (AMD EPYC).", "PBEsol relaxation, 2 runs (4 atoms, spin-polarised): 10 s (686 k-points, 5 steps) and 30 s (4,394 k-points, 6 steps) on 4 vCPUs (AMD EPYC).", "PBEsol DFPT electron–phonon coupling with its ground state and Boltzmann resistivity, stopped early after an imaginary phonon (4 atoms, 864 k-points, 32-point q-mesh, spin-polarised): 3.5 min on 16 vCPUs (AMD EPYC).", "Together these used 60 vCPU-minutes."]}}